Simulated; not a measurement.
{"series": "Rh adatoms at steps of Mg", "what_changes": "the step", "about": "These values are gathered from the members' own records, and the series may have further members that aren't given here. A pair of members is compared in the methods that have both. The methods disagree on it if two put it in opposite orders, each by more than any stated margin, and it's otherwise too close to tell if one is within that margin. Signs are counted likewise. A percentage is null where the mean size is within the margin. Agreement between methods doesn't show that they're right.", "quantities": [{"quantity": "energy at the step's foot, from the terrace, in eV", "methods_and_checks": ["Plane-wave PAW in the DFT code. Sites and paths were searched on a learned potential that was corrected to each member's first method, and were converged in every semilocal one, while any hybrid's values are single points. The steps lie only four to six rows apart, and wider terraces weren't tried. That, the slab's thinness and its k-mesh can each move a small value by a large part of itself. It is negative where the step's foot binds the adatom more strongly than the terrace does. It wasn't checked against measurements."], "members": [{"member": "a B step (with a triangular microfacet) of Mg(0001)", "note": "Its own record lists a doubt, and the adatom is only metastable on the surface.", "r²SCAN+rVV10": -1.248, "PBEsol": -1.247, "RPBE": -1.021}, {"member": "an A step (with a square microfacet) of Mg(0001)", "note": "Its own record lists a doubt, and the adatom is only metastable on the surface.", "r²SCAN+rVV10": -1.276, "PBEsol": -1.282, "RPBE": -1.058}], "agreement": {"margin": 0.02, "all methods": {"on_each_member's_sign": {"agree": 2, "disagree": 0}, "on_each_pair's_order": {"agree": 1, "disagree": 0}}, "PBEsol against r²SCAN+rVV10": {"on_each_member's_sign": {"agree": 2, "disagree": 0}, "on_each_pair's_order": {"agree": 1, "disagree": 0}, "mean_difference": -0.0025, "mean_absolute_difference_as_percent_of_the_mean_size": 0.3, "mean_absolute_difference_in_changes_between_members_as_percent_of_their_mean_size": 25.0}, "RPBE against r²SCAN+rVV10": {"on_each_member's_sign": {"agree": 2, "disagree": 0}, "on_each_pair's_order": {"agree": 1, "disagree": 0}, "mean_difference": 0.223, "mean_absolute_difference_as_percent_of_the_mean_size": 17.6, "mean_absolute_difference_in_changes_between_members_as_percent_of_their_mean_size": 32.1}}}, {"quantity": "adsorption energy at the step's foot, in eV", "methods_and_checks": ["Plane-wave PAW in the DFT code. Sites and paths were searched on a learned potential that was corrected to each member's first method, and were converged in every semilocal one, while any hybrid's values are single points. The steps lie only four to six rows apart, and wider terraces weren't tried. That, the slab's thinness and its k-mesh can each move a small value by a large part of itself. An adsorption energy is from the clean slab and the free atom, and is negative where the atom binds. Against 26 measured adsorption energies of metal atoms, nearly all on metals, r²SCAN+rVV10's median error is 26% (0.53 eV; always guessing the measured median gives 15%), and it binds too strongly in 21. That misses our mark of 10%."], "members": [{"member": "a B step (with a triangular microfacet) of Mg(0001)", "note": "Its own record lists a doubt, and the adatom is only metastable on the surface.", "r²SCAN+rVV10": -5.315, "PBEsol": -6.246, "RPBE": -4.929}, {"member": "an A step (with a square microfacet) of Mg(0001)", "note": "Its own record lists a doubt, and the adatom is only metastable on the surface.", "r²SCAN+rVV10": -5.444, "PBEsol": -6.345, "RPBE": -5.035}], "agreement": {"margin": 0.02, "all methods": {"on_each_member's_sign": {"agree": 2, "disagree": 0}, "on_each_pair's_order": {"agree": 1, "disagree": 0}}, "PBEsol against r²SCAN+rVV10": {"on_each_member's_sign": {"agree": 2, "disagree": 0}, "on_each_pair's_order": {"agree": 1, "disagree": 0}, "mean_difference": -0.916, "mean_absolute_difference_as_percent_of_the_mean_size": 17.0, "mean_absolute_difference_in_changes_between_members_as_percent_of_their_mean_size": 23.3}, "RPBE against r²SCAN+rVV10": {"on_each_member's_sign": {"agree": 2, "disagree": 0}, "on_each_pair's_order": {"agree": 1, "disagree": 0}, "mean_difference": 0.397, "mean_absolute_difference_as_percent_of_the_mean_size": 7.4, "mean_absolute_difference_in_changes_between_members_as_percent_of_their_mean_size": 17.8}}}]}